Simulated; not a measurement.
{"formula": "Ca3La2Ag4", "space_group": "P-3m1", "property": "Bader charges", "method": {"name": "r²SCAN, with Bader's analysis of the density", "program": "our DFT code", "known_error": "In our tests on over 100 crystals, our DFT code's and VASP's mean charges of an element differed by 0.01 e in the median, and by about 0.3 e at most, in perchlorates, where our DFT code's match a calculation with all the electrons."}, "notes": ["Sites are numbered by element in the order of the structure's list, and are given only where an element's atoms differ by 0.05 e or more.", "A Bader charge is not an oxidation state: in a salt it's usually smaller, and in an alloy it also counts how the atoms share the space.", "Our own script averages the atoms' charges, and gives any maximum of the density on a bond between two like atoms of a non-metal or metalloid to those atoms.", "Electrons between the atoms, as in an electride, count as an atom's unless the density has a maximum there."], "caution": "The crystal's structure or ground state is in some doubt; see the notes after the results.", "structure": {"cell": {"a": 5.279, "c": 10.379}, "sites": [["Ca", "1a", 0, 0, 0], ["Ca", "2d", "1/3", "2/3", 0.4096], ["La", "2d", "1/3", "2/3", 0.7938], ["Ag", "2c", 0, 0, 0.3598], ["Ag", "2d", "1/3", "2/3", 0.0948]], "relaxed_in": "r²SCAN", "starting_structure": "a calculated one from the Alexandria database"}, "values": {"mean_charges_e": {"Ca": 1.25, "La": 1.12, "Ag": -1.5}, "charges_of_unlike_sites_e": {"Ca1": 1.32, "Ca2": 1.21, "Ag1": -1.56, "Ag2": -1.44}, "mean_basin_volumes_Å3": {"Ca": 16.6, "La": 28.6, "Ag": 35.9}}, "ground_state": {"method": "r²SCAN", "program": "our DFT code", "energy_above_hull_meV_per_atom": 77, "magnetic_order": "ferromagnetic", "kind_of_order_is_decided_in_this_method": false}, "notes_on_the_results": {"notes": ["The remaining notes are on the crystal's structure and ground state.", "The magnetic order is undecided, since a rougher run with opposed spins, which are slight within the atomic spheres, ended near or below parallel spins and wasn't followed up. DFT often gives a metal weak moments that the real one lacks, so this one's may not be real."]}, "run_times": {"this_property": ["Our DFT code, r²SCAN single point with Bader charges (9 atoms, 450 k-points, spin-polarised): 31 s on 16 vCPUs (AMD EPYC)."]}}